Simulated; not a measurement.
{"formula": "Co3Pt2", "space_group": "Fdd2", "property": "magnetic ground state among collinear orders", "method": {"name": "r²SCAN", "program": "dft", "known_error": "On metals of V to Ni other than oxides and halides in our tests, it told rightly whether a magnet has a net moment or is an antiferromagnet in 82 of 96, made strong magnets' net moments 14% too large on average, and gave moments to 13 of 22 that have no magnetic order. Its competing phases and elements may have used any of our builds. Put on one zero, their energies agreed within 0.13 meV per atom in nine of ten, but about one magnetic run in fifty ended in another state."}, "notes": ["The moments are spins alone, and a site's is that within a sphere whose radius is about 0.4 of its atom's shortest bond.", "A label such as Co1 counts that element's sites, in the structure's order.", "The values with spin–orbit coupling rest on a further run, with no atom moved and the spins started along c. All the others leave it out.", "Moments that are too large can reverse the polarisation's sign, as they do in iron.", "r²SCAN puts the magnetic metals Cr, Fe and Co too low in energy beside many of their compounds, so one that has been made can seem unstable, most of all where that element is among its competing phases.", "In our tests r²SCAN made most magnetic metals' net moments too large, a few by over half. A weak moment can be several times too large, and even a large one may not be real."], "caution": "Some of these results are doubtful; see the notes after them.", "values": {"magnetic_order": "ferromagnetic", "kind_of_order_is_decided_in_this_method": true, "net_moment_μB_per_formula_unit": 6.89, "magnetisation_T": 1.24, "site_moments_μB": {"Co1": 2.15, "Co2": 2.15, "Pt": 0.41}, "spin_polarisation_at_fermi_level_percent": -66, "with_spin_orbit": {"sizes_of_spin_moments_μB": {"Co": 2.14, "Pt": 0.41}, "net_spin_moment_μB_per_formula_unit": 6.85}, "without_it_on_the_same_k_points": {"sizes_of_spin_moments_μB": {"Co": 2.15, "Pt": 0.42}, "net_spin_moment_μB_per_formula_unit": 6.91}, "list_of_orders": [{"order": "parallel spins", "energy_meV_per_magnetic_atom": 0}, {"order": "spins opposed in none of the Co1–Co2 pairs at 2.37 Å, 1/4 of the Co2–Co2 pairs at 2.53 Å and 1/4 of the Co1–Co1 pairs at 4.03 Å", "energy_meV_per_magnetic_atom": 122}, {"order": "spins opposed in none of the Co1–Co2 pairs at 2.37 Å, half of the Co2–Co2 pairs at 2.53 Å and half of the Co1–Co1 pairs at 4.03 Å", "energy_meV_per_magnetic_atom": 137}, {"order": "spins opposed in all of the Co1–Co2 pairs at 2.37 Å, none of the Co2–Co2 pairs at 2.53 Å and none of the Co1–Co1 pairs at 4.03 Å", "energy_meV_per_magnetic_atom": 273}]}, "structure": {"cell": {"a": 8.748, "b": 12.684, "c": 4.676}, "sites": [["Co", "8a", 0, 0, 0], ["Co", "16b", 0.0478, 0.1057, 0.4088], ["Pt", "16b", 0.0419, 0.1983, 0.8968]], "relaxed_in": "r²SCAN", "starting_structure": "a calculated one from the Alexandria database"}, "ground_state": {"method": "r²SCAN", "program": "dft", "energy_above_hull_meV_per_atom": 98}, "notes_on_the_results": {"notes": ["By their coarse meshes of k-points, the list's energies can be several meV off.", "The polarisation is averaged over about 0.1 eV, and is negative since it favours the minority spin.", "This is the lowest state found from 11 collinear starts. The list's distances and energies, per Co, are from rougher runs with fewer k-points, on the structure relaxed from parallel spins. With the two compared states relaxed and with the full k-points, the best other state lies 95 meV per Co higher. The list leaves out further states, from +196 up."]}}